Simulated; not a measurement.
{"material": "amorphous Si₃₉Se₅₀Te₁₁", "nominal_atomic_percent": {"Se": 50.0, "Si": 39.0, "Te": 11.0}, "how_its_cells_were_made": "A learned potential (a NEP) cooled 6 melts of about 100 atoms (starting temperature 1200 K) at 0.7 K/ps, under 0.3 GPa, and another, PET-MAD, annealed them. VASP, in r²SCAN+rVV10 without spin, then relaxed each glass's atoms and volume at 0 K. The melts were cooled under a load, which was chosen to bring six trial glasses near their measured densities. So fast a quench leaves more disorder than a real glass has, and the composition may really crystallise or unmix.", "cell": "Number 4 of 6. One cell's values scatter about the glass's.", "atoms_in_the_cell": {"Se": 50, "Si": 39, "Te": 11}, "structure": {"method": "A learned potential's quench, last relaxed in r²SCAN+rVV10 by our DFT code.", "cubic_cell_side_angstrom": 14.727, "positions_angstrom": {"Se": [[3.46, 3.14, 11.34], [6.09, 14.42, 6.63], [7.14, 12.97, 1.77], [2.54, 6.56, 9.71], [5.33, 9.26, 10.35], [13.5, 0.54, 8.67], [9.29, 5.23, 9.93], [0.27, 3.55, 9.64], [10.72, 10.61, 3.85], [12.3, 8.6, 13.39], [4.67, 11.13, 7.46], [0.63, 5.46, 12.57], [9.64, 10.75, 0.5], [7.68, 11.93, 9.15], [7.61, 11.26, 5.21], [0.81, 1.68, 2.54], [12.45, 3.99, 1.75], [3.49, 4.15, 6.99], [11.91, 3.78, 11.75], [6.46, 11.37, 12.99], [3.16, 11.52, 11.97], [5.27, 8.3, 3.66], [14.66, 2.41, 14.0], [9.79, 5.27, 13.98], [1.39, 12.69, 8.89], [4.14, 12.39, 4.08], [4.85, 14.43, 14.0], [14.22, 10.84, 11.18], [13.08, 7.96, 1.93], [9.57, 7.36, 2.37], [6.2, 5.22, 8.97], [7.96, 7.2, 5.81], [6.8, 3.24, 5.77], [0.49, 6.27, 6.04], [13.28, 6.8, 9.93], [10.22, 14.49, 7.63], [6.72, 4.5, 12.72], [3.91, 4.6, 3.4], [4.98, 1.04, 3.17], [0.49, 9.1, 8.25], [0.66, 14.31, 12.16], [12.53, 11.77, 7.81], [10.06, 4.63, 4.26], [3.87, 6.56, 13.06], [11.35, 3.47, 7.67], [8.75, 14.36, 13.91], [4.21, 7.83, 6.99], [8.72, 0.95, 4.19], [0.88, 5.4, 1.82], [7.41, 3.89, 2.01]], "Si": [[5.49, 11.54, 2.42], [10.06, 9.06, 13.75], [13.76, 4.87, 11.02], [11.87, 13.67, 9.0], [3.4, 12.69, 13.95], [9.12, 9.59, 2.45], [6.51, 10.03, 8.48], [7.78, 6.92, 9.37], [8.35, 3.18, 3.97], [11.73, 7.6, 11.4], [5.23, 3.15, 2.25], [10.52, 5.64, 11.8], [1.88, 4.67, 10.81], [8.88, 14.02, 11.6], [14.33, 8.4, 6.32], [8.33, 8.58, 7.7], [9.08, 7.26, 0.1], [5.64, 12.28, 5.78], [12.41, 9.11, 3.8], [4.49, 4.37, 12.99], [8.09, 11.8, 11.39], [1.24, 13.56, 14.26], [13.51, 5.83, 2.65], [6.81, 13.24, 14.24], [8.94, 9.64, 11.73], [14.4, 11.18, 8.93], [4.18, 5.94, 8.27], [11.85, 3.73, 5.48], [1.21, 12.35, 11.14], [11.89, 1.26, 7.25], [13.24, 5.65, 5.0], [6.89, 9.95, 3.44], [5.75, 7.03, 5.52], [7.12, 8.13, 11.23], [4.97, 4.78, 5.39], [14.63, 3.39, 1.32], [0.12, 0.58, 0.64], [6.5, 1.03, 4.85], [6.15, 6.74, 12.87]], "Te": [[14.49, 10.24, 4.65], [3.82, 10.69, 0.74], [7.74, 0.98, 10.39], [12.73, 13.9, 0.83], [14.49, 11.77, 0.57], [3.72, 2.97, 0.23], [11.42, 13.49, 11.46], [6.64, 7.56, 0.43], [12.62, 1.46, 4.83], [11.82, 7.62, 5.87], [10.66, 9.29, 9.94]]}}, "density": {"method": "The volume that VASP's r²SCAN+rVV10 gave after the learned potential's quench.", "known_error": "It was about 4% under the measured density in 32 chalcogenide glasses and films.", "g_per_cm3": 3.35}, "thermal_conductivity": {"method": "Calculated by the harmonic theory of Allen and Feldman, in r²SCAN+rVV10 without spin, by our plane-wave PAW DFT code. That relaxed the cell's atoms again at its volume, to 0.003 eV/Å, and found its force constants by perturbation theory, at 300 eV and Γ. They were interpolated to 4×4×4 wavevectors. The long-ranged forces of the Born charges are left out in this cell, where the filled and empty levels at that k-point, which may be a defect's, lie within 0.5 eV, and the levels there are smeared by 0.05 eV. A mode's diffusivity sums its couplings to the others by the heat flux, and we gave that sum's delta function a Gaussian's standard deviation of 0.51 meV, which is four spacings of the lower half of the modes. The modes have Bose–Einstein statistics, and the structure is frozen at every temperature. Anharmonicity, the long free paths of sound waves, any electrons' heat and a film's interfaces are left out.", "known_error": "It usually reads low, and it failed its check on changes. For about 35 chalcogenide glasses and films at room temperature, it gave a median of about 0.75 of the measured value, and 0.6 to 1.15 for eight in ten. Most bulk selenides read about 0.7, as did Ge₂Sb₂Te₅, the best-measured film, while one laboratory's films and two Te-rich glasses mostly read high. It followed the changes among bulk Ge–Ga–Se glasses, but among like tellurides it did worse than assuming none. Other temperatures are unchecked, and many such glasses soften or crystallise below 600 K.", "at_300_k_w_per_m_k": 0.159, "along_x_y_and_z_at_300_k_w_per_m_k": [0.15, 0.146, 0.181], "by_temperature_w_per_m_k": {"100 K": 0.129, "150 K": 0.142, "200 K": 0.151, "250 K": 0.156, "300 K": 0.159, "400 K": 0.162, "500 K": 0.164, "600 K": 0.165}}, "run_times": ["r²SCAN+rVV10 relaxation, perturbation theory and Allen–Feldman sums in our DFT code (100 atoms): 829 s on 16 vCPUs (AMD EPYC)."]}